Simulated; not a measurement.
{"formula": "Zr2InB2", "space_group": "Cmmm", "property": "orbital make-up of the electronic states", "method": {"name": "r²SCAN, with Löwdin's projections of the states", "program": "our DFT code", "known_error": "In our tests on 61 crystals, our DFT code and VASP agreed within 0.05 eV on a centre and 1 point on a share nine times in ten, but another choice of orbitals often changes a share by 10 to 60% of itself, and typically moves a centre by 0.1 eV, or by 0.3 for an early metal's d and 0.7 for a metal's p."}, "notes": ["Our DFT code projects the states on free atoms' orbitals, made orthogonal by Löwdin's method, and our own script averages over energy, so counts and shares are approximate.", "A shell's centre is the mean energy of the middle 80% of its filled states, over all its element's atoms, and its marks are the means around their 10% and 90% points. Its count includes its share of the bonds, so a formally empty shell has one too.", "Energies are from the Fermi level, and states are counted down to −17 eV. A shell may have gaps between its marks, so its centre is a mean and needn't be a level. Weight in a distant band can pull a mark far out, and the centre too.", "Densities of states are of both spins, and are converged to about 5%, except beside narrow peaks and in dips. Those at the Fermi level are averaged over about 0.1 eV, so beside a steep edge they take in its tail.", "The rest of the states lies in shells that aren't named, such as most elements' outer s, or in no orbital, as between the atoms. Most metals' empty p shells aren't projected on, so their neighbours' counts and shares take in part of that weight.", "These states are calculated without spin–orbit coupling, which would split In 5p."], "structure": {"cell": {"a": 3.137, "b": 14.398, "c": 3.403}, "sites": [["Zr", "4i", 0, 0.1522, 0], ["In", "2c", 0.5, 0, 0.5], ["B", "4j", 0, 0.2734, 0.5]], "relaxed_in": "r²SCAN", "starting_structure": "a calculated one from the Open Quantum Materials Database"}, "values": {"filled_shells": {"Zr 4d": {"electrons_per_atom": 3.0, "centre_eV": -2.59, "lower_mark_eV": -7.0, "upper_mark_eV": -0.6}, "In 5s": {"electrons_per_atom": 1.1, "centre_eV": -6.37, "lower_mark_eV": -8.2, "upper_mark_eV": -3.4}, "In 5p": {"electrons_per_atom": 2.2, "centre_eV": -2.9, "lower_mark_eV": -6.7, "upper_mark_eV": -1.0}, "B 2p": {"electrons_per_atom": 2.5, "centre_eV": -4.13, "lower_mark_eV": -8.4, "upper_mark_eV": -1.6}}, "states_at_the_fermi_level_per_eV_per_atom": 0.33, "mean_states_per_eV_per_atom_in_ranges_from_the_fermi_level": {"−1.5 to 0 eV": 0.39, "−0.3 to 0 eV": 0.31, "0 to 0.3 eV": 0.3, "0 to 1.5 eV": 0.44}, "shares_at_the_fermi_level_percent": {"Zr 4d": 69, "In 5p": 12, "B 2p": 11, "In 5s": 3, "the rest": 5}, "states_at_the_fermi_level_per_eV_per_atom_of_its_element": {"Zr 4d": 0.58, "In 5s": 0.051, "In 5p": 0.2, "B 2p": 0.095}}, "ground_state": {"method": "r²SCAN", "program": "our DFT code", "energy_above_hull_meV_per_atom": 72, "magnetic_order": "none"}, "notes_on_the_results": {"notes": ["Within 1.5 eV of the Fermi level the density of states, per eV and atom and averaged over about 0.1 eV, is highest (0.76) at +1.40 eV. Within 1.5 eV of the Fermi level it is lowest (0.22) at −0.50 eV."]}, "run_times": {"this_property": ["Our DFT code, r²SCAN single point with density of states (5 atoms, 1,440 k-points, 8,379-point k-mesh for the density of states): 25 s on 16 vCPUs (Intel Xeon)."]}}